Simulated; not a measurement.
{"formula": "CaPdCu4", "space_group": "P-6m2", "property": "orbital make-up of the electronic states", "method": {"name": "r²SCAN, with Löwdin's projections of the states", "program": "our DFT code", "known_error": "In our tests on 61 crystals, our DFT code and VASP agreed within 0.05 eV on a centre and 1 point on a share nine times in ten, but another choice of orbitals often changes a share by 10 to 60% of itself, and typically moves a centre by 0.1 eV, or by 0.3 for an early metal's d and 0.7 for a metal's p."}, "notes": ["Our DFT code projects the states on free atoms' orbitals, made orthogonal by Löwdin's method, and our own script averages over energy, so counts and shares are approximate.", "A shell's centre is the mean energy of the middle 80% of its filled states, over all its element's atoms, and its marks are the means around their 10% and 90% points. Its count includes its share of the bonds, so a formally empty shell has one too.", "Energies are from the Fermi level, and states are counted down to −12 eV. A shell may have gaps between its marks, so its centre is a mean and needn't be a level. Weight in a distant band can pull a mark far out, and the centre too.", "Densities of states are of both spins, and are converged to about 5%, except beside narrow peaks and in dips. Those at the Fermi level are averaged over about 0.1 eV, so beside a steep edge they take in its tail.", "The empty d shell of Ca is projected on for the shares, and not for the counts.", "The d shell of Ca is wide enough to take in part of the neighbours' states, so its weight at the Fermi level can be too high."], "caution": "Some of these results are doubtful; see the notes after them.", "structure": {"cell": {"a": 5.067, "c": 4.134}, "sites": [["Ca", "1a", 0, 0, 0], ["Pd", "1c", "1/3", "2/3", 0], ["Cu", "1e", "2/3", "1/3", 0], ["Cu", "3k", 0.5038, 0.4962, 0.5]], "relaxed_in": "r²SCAN", "starting_structure": "a calculated one, made by putting other elements into a structure from the Materials Project or the Crystallography Open Database and relaxing it with the learned potential PET-OMat"}, "values": {"filled_shells": {"Pd 4d": {"electrons_per_atom": 9.6, "centre_eV": -3.23, "lower_mark_eV": -4.8, "upper_mark_eV": -1.6}, "Cu 3d": {"electrons_per_atom": 9.8, "centre_eV": -2.94, "lower_mark_eV": -4.2, "upper_mark_eV": -1.8}}, "states_at_the_fermi_level_per_eV_per_atom": 0.3, "mean_states_per_eV_per_atom_in_ranges_from_the_fermi_level": {"−1.5 to 0 eV": 0.42, "−0.3 to 0 eV": 0.27, "0 to 0.3 eV": 0.31, "0 to 1.5 eV": 0.39}, "shares_at_the_fermi_level_percent": {"Cu 3d": 21, "Ca 3d": 10, "Pd 4d": 8, "the rest": 61}, "states_at_the_fermi_level_per_eV_per_atom_of_its_element": {"Ca 3d": 0.18, "Pd 4d": 0.14, "Cu 3d": 0.093}}, "ground_state": {"method": "r²SCAN", "program": "our DFT code", "energy_above_hull_meV_per_atom": 0, "magnetic_order": "none"}, "notes_on_the_results": {"notes": ["Within 1.5 eV of the Fermi level the density of states, per eV and atom and averaged over about 0.1 eV, is highest (1.40) at the lower end of that range. Within 1.5 eV of the Fermi level it is lowest (0.26) at −0.25 eV.", "The rest of the states lies in shells that aren't named, such as most elements' outer s, or in no orbital, as between the atoms. At the Fermi level it is so large that the named shells are a poor description. Most metals' empty p shells aren't projected on, so their neighbours' counts and shares take in part of that weight."]}, "run_times": {"this_property": ["Our DFT code, r²SCAN single point with density of states, 2 runs (6 atoms, 576 k-points, 3,600-point k-mesh for the density of states): 50 to 54 s each on 4 vCPUs (AMD EPYC).", "Of these, the runs added for the analysis of the shells (methods run: r²SCAN) used 3.6 vCPU-minutes.", "Of these, the runs added for the analysis of the Fermi level (methods run: r²SCAN) used 3.3 vCPU-minutes.", "A calculation may also rest on runs that weren't added for it."]}}